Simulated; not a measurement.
{"formula": "IrB3", "space_group": "P6_3/mmc", "property": "electric field gradients and quadrupole couplings", "method": {"name": "r²SCAN", "program": "dft", "known_error": "In our tests on 74 crystals, 83 quadrupole couplings of various elements lay typically 10% from the measured ones, and within 25% four times in five, though small ones can be far off."}, "notes": ["Spin–orbit coupling is left out, which can move the gradients at and beside Ir. In our tests it moved some heavy elements' by next to nothing, and Bi's in Bi₂Se₃ by over half."], "caution": "Some of these results are doubtful; see the notes after them.", "values": {"sites": null}, "structure": {"cell": {"a": 2.93, "c": 9.179}, "sites": [["Ir", "2a", 0, 0, 0], ["B", "2b", 0, 0, 0.25], ["B", "4f", "1/3", "2/3", 0.1636]], "relaxed_in": "r²SCAN", "starting_structure": "a calculated one from the Open Quantum Materials Database"}, "ground_state": {"method": "r²SCAN", "program": "dft", "energy_above_hull_meV_per_atom": 110, "magnetic_order": "none"}, "notes_on_the_results": {"notes": ["The gradients are for atoms at rest. Vzz is the tensor's principal value of largest size, in 10²¹ V/m², and η its asymmetry. C_Q is the size of eQVzz/h, for ¹⁹¹Ir, which has spin 3/2 and Q = +816 mb (Stone, IAEA, INDC(NDS)-0833, 2021). A site's number counts its element's sites in the structure's order. None is given as a value, since a gradient at Ir didn't settle.", "The gradient at Ir didn't settle, since its Vzz of about +0.16 changes by 0.51 on a coarser mesh of k-points.", "Vzz at other sites: B1 +0.45, B2 −0.86.", "At another element's site that isn't called unsure, a coarser mesh of k-points may change the gradient by up to a quarter, or by 0.04 × 10²¹ V/m² where it is small."]}, "run_times": {"this_property": ["r²SCAN single point with electric field gradients (8 atoms, 7,056 k-points, 800 eV cutoff): 12 s on 16 vCPUs (AMD EPYC).", "r²SCAN single point with electric field gradients (8 atoms, 3,388 k-points, 800 eV cutoff): 20 s on 4 vCPUs (AMD EPYC).", "Together these used 4.5 vCPU-minutes."]}}